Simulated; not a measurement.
{"formula": "ErPO4", "space_group": "I4_1/amd", "property": "elastic stiffness", "method": {"name": "r²SCAN, from the stresses under strains of about 1% with the atoms relaxed, at 0 K", "program": "our DFT code", "known_error": "In our tests of r²SCAN on semiconductors and insulators without moments, the bulk modulus was typically 6% from the measured one (167 crystals), and the shear modulus 4%, mostly too high (57)."}, "notes": ["The constants are the independent ones, in Voigt's notation, with x along a and y in the plane of a and b.", "The first three moduli are a polycrystal's, as Hill's means of Reuss's and Voigt's bounds, and they give the sound speeds and the Debye temperature. The hydrostatic bulk modulus is a single crystal's, in the limit of zero pressure. The minimum conductivity is Cahill's estimate of what vibrations alone would carry in the same solid fully disordered, at high temperature, and isn't the crystal's.", "An elastically stable crystal can still have unstable vibrations.", "With 4f held in the core, any softening from those electrons' order or their response to a strain is left out. In our tests on 19 such crystals of trivalent lanthanides, eight of them elements, the bulk modulus was typically 4% from the measured one.", "The remaining notes are on the crystal's structure and ground state.", "Er is calculated as trivalent, with its 4f electrons held in the core, so their moment and levels are left out. Its PAW file is pslibrary's, regenerated with an added f projector that was set by agreement with VASP.", "The gap in r²SCAN is usually too narrow, but the 4f levels that are left out, above all Pr's and Tb's, can really lie inside a wide gap, and make the real one narrower still."], "caution": "Some of these results are doubtful; see the notes after them.", "values": {"bulk_modulus_GPa": 162, "shear_modulus_GPa": 73.2, "young_modulus_GPa": 191, "poisson_ratio": 0.3, "elastically_stable": true, "elastic_constants_GPa": {"C11": 304, "C12": 33.4, "C13": 106, "C33": 398, "C44": 84.3, "C66": 21.4}, "density_g_per_cm3": 6.24, "hydrostatic_bulk_modulus_GPa": 158, "bulk_modulus_bounds_GPa": [158, 166], "shear_modulus_bounds_GPa": [57.7, 88.7], "universal_anisotropy_index": 2.7, "bulk_over_shear_modulus": 2.21, "young_moduli_along_x_y_z_GPa": [276, 276, 331], "linear_compressibilities_along_x_y_z_per_TPa": [2.61, 2.61, 1.12], "longitudinal_sound_speed_km_per_s": 6.45, "transverse_sound_speed_km_per_s": 3.42, "mean_sound_speed_km_per_s": 3.83, "debye_temperature_K": 503, "minimum_lattice_thermal_conductivity_W_per_m_K": 1.4}, "measured": ["The measured bulk modulus is 168 GPa (quoted by Han et al., Scientific Reports, 2020).", "Crystals usually soften as they warm, so a modulus that is measured at room temperature tends to lie below the true one at 0 K.", "Measured: bulk modulus 168 GPa."], "structure": {"origin_choice": 2, "cell": {"a": 6.835, "c": 5.971}, "sites": [["Er", "4a", 0, 0.75, 0.125], ["P", "4b", 0, 0.25, 0.375], ["O", "16h", 0, 0.0741, 0.2138]], "relaxed_in": "r²SCAN", "starting_structure": "a measured one from the Crystallography Open Database"}, "ground_state": {"method": "r²SCAN", "program": "our DFT code", "energy_above_hull_meV_per_atom": 0, "magnetic_order_without_4f_moments": "none"}, "notes_on_the_results": {"notes": ["The crystal is so anisotropic that its polycrystal's shear modulus, and what follows from that, is only a rough guide.", "The remaining notes are on the crystal's structure and ground state.", "Learned potentials relaxed some other structures of this formula and put them higher, and DFT didn't calculate them, so one may still be lower."]}, "run_times": {"this_property": ["Our DFT code, r²SCAN relaxation in a fixed cell for the elastic constants, 2 runs (12 atoms, 5×5×5 k-mesh, 5 steps): 10 to 14 s each on 16 vCPUs (AMD EPYC).", "Our DFT code, r²SCAN relaxation in a fixed cell for the elastic constants, 2 runs (12 atoms, 5×5×5 k-mesh, 4 steps): 17 s each on 4 vCPUs (AMD EPYC).", "Together these used 8.7 vCPU-minutes."]}}